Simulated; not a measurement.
{"material": "PdS₂ on ZrSeS", "family": "stacked monolayers of transition-metal dichalcogenides", "design": {"first": "ZrSeS", "second": "PdS2"}, "what": "The band offsets of one monolayer on another. The barrier for an electron is the second sheet's conduction edge less the first's, and for a hole the first's valence edge less the second's. Where a sheet's two faces are of different elements, the one named last faces the other sheet. A polar sheet's free structure may be given either way up. No sheet's stability was tested. Structures are Cartesian, in Å.", "method": "Each free sheet is relaxed in r²SCAN+rVV10 within its structure type, after a rough relaxation in PBEsol. Its band edges against the vacuum are HSE06's, with r²SCAN's shift by spin–orbit coupling. A slightly strained common cell, relaxed in r²SCAN+rVV10, adds the dipole that joining makes. It stands for a twisted or incommensurate stack, on which the spacing and binding depend. The sheets' mixing of states and screening of each other are left out, as are excitons, and an alloy is one ordered cell. All is in VASP, without spin polarisation.", "check_against_measurements": {"summary": "Five measured barriers for electrons, all between dichalcogenides of Mo, W or Pt, were missed by 0.07 eV on average, and the difference between two that share a sheet by 0.13 eV, against 0.29 for predicting no change. Three are differences of excitons' energies that neglect their binding, so are probably too small (Baranowski 2017, Catanzaro 2023, Zhao 2024), one is converted from a valence offset (Li 2021, with Goryca 2019's gaps), and the only one from tunnelling spectra was missed by 0.26 eV (Zhang 2025). No polar sheet, no sheet of Zr, Hf or Pd, and no gap or binding energy was checked.", "properties": {"barrier for electrons": {"bar": "missed, with only five measured junctions and four independent changes, where it asks for six of each (their error in a change was 0.13 eV, against 0.29 for predicting none)", "least_change_taken_as_resolved": "0.3 eV"}}, "failed": {"barrier for holes": "an error in a change of 1.12 eV, against a bar of 0.35 and 1.07 for predicting no change, mostly through three doubtful measurements among nine"}}, "caution": "Some of these results are doubtful; see the notes after them.", "first": {"name": "ZrSeS", "formula": "ZrSeS", "structure_type": "octahedra, like CdI₂", "edges_against_the_facing_vacuum_eV": {"r2SCAN": {"valence": -6.17, "conduction": -5.092}, "HSE06": {"valence": -6.421, "conduction": -4.932}, "HSE06_with_spin_orbit_shift": {"valence": -6.305, "conduction": -4.929}}, "edges_in_this_cell's_zone": ["Γ", "M"], "gap_eV": 1.376, "least_direct_gap_eV": 1.981, "vacuum_rise_from_far_to_facing_side_eV": -0.084, "before_relaxing": {"symbols": ["S", "Zr", "Se"], "cell": [[3.6751, 0.0, 0.0], [-1.83755, 3.18273, 0.0], [0.0, 0.0, 17.151943]], "positions": [[-0.0, 2.12182, 7.0], [0.0, 0.0, 8.450097], [1.83755, 1.06091, 10.151943]]}, "relaxed": {"symbols": ["S", "Zr", "Se"], "cell": [[3.73564, 0.0, 0.0], [-1.86782, 3.235159, 0.0], [0.0, 0.0, 17.006284]], "positions": [[-0.0, 2.156773, 7.0], [-0.0, 0.0, 8.38677], [1.86782, 1.078386, 10.006284]]}}, "second": {"name": "PdS2", "formula": "PdS2", "structure_type": "pentagons, like PdSe₂", "edges_against_the_facing_vacuum_eV": {"r2SCAN": {"valence": -5.717, "conduction": -4.298}, "HSE06": {"valence": -6.219, "conduction": -3.982}, "HSE06_with_spin_orbit_shift": {"valence": -6.212, "conduction": -3.998}}, "edges_in_this_cell's_zone": ["0.41 Å⁻¹ from Γ", "0.81 Å⁻¹ from Γ"], "gap_eV": 2.214, "least_direct_gap_eV": 2.674, "vacuum_rise_from_far_to_facing_side_eV": -0.0, "before_relaxing": {"symbols": ["Pd", "Pd", "S", "S", "S", "S"], "cell": [[5.4168, 0.0, 0.0], [0.0, 5.5388, 0.0], [0.0, 0.0, 15.3176]], "positions": [[0.0, 0.0, 7.6588], [2.7084, 2.7694, 7.6588], [2.112552, -0.636962, 7.0], [-2.112552, 0.636962, 8.3176], [0.595848, 2.132438, 7.0], [-0.595848, -2.132438, 8.3176]]}, "relaxed": {"symbols": ["Pd", "Pd", "S", "S", "S", "S"], "cell": [[5.40475, 0.0, 0.0], [0.0, 5.522563, 0.0], [0.0, 0.0, 15.2937]], "positions": [[0.0, 0.0, 7.64685], [2.702375, 2.761282, 7.64685], [2.150235, 4.914822, 7.0], [3.254515, 0.607741, 8.2937], [0.55214, 2.15354, 7.0], [4.85261, 3.369023, 8.2937]]}}, "alignment": "type I, with both carriers lowest in ZrSeS", "barriers_from_first_into_second_eV": {"electron": 0.807, "hole": 0.031}, "stack": {"principal_strains": [[0.0012, -0.0072], [0.0074, -0.0012]], "spacing_A": 3.16, "rigid_binding_meV_per_A2": 14.61, "rise_of_second_sheet_by_the_dipole_eV": -0.124, "before_relaxing": {"symbols": ["S", "Zr", "Se", "S", "Zr", "Se", "S", "Zr", "Se", "S", "Zr", "Se", "S", "Zr", "Se", "S", "Zr", "Se", "S", "Zr", "Se", "S", "Zr", "Se", "S", "Zr", "Se", "S", "Zr", "Se", "S", "Zr", "Se", "S", "Zr", "Se", "S", "Zr", "Se", "S", "Zr", "Se", "S", "Zr", "Se", "Pd", "Pd", "S", "S", "S", "S", "Pd", "Pd", "S", "S", "S", "S", "Pd", "Pd", "S", "S", "S", "S", "Pd", "Pd", "S", "S", "S", "S", "Pd", "Pd", "S", "S", "S", "S", "Pd", "Pd", "S", "S", "S", "S"], "cell": [[11.126317, 0.0, 0.0], [-5.563159, 16.195034, 0.0], [0.0, 0.0, 21.701984]], "positions": [[3.708772, 10.796689, 10.006284], [3.708772, 12.956027, 8.619514], [1.854386, 11.876359, 7.0], [5.563159, 7.557682, 10.006284], [5.563159, 9.71702, 8.619514], [3.708772, 8.637352, 7.0], [7.417545, 4.318675, 10.006284], [7.417545, 6.478014, 8.619514], [5.563159, 5.398345, 7.0], [9.271931, 1.079669, 10.006284], [9.271931, 3.239007, 8.619514], [7.417545, 2.159338, 7.0], [-0.0, 10.796689, 10.006284], [0.0, 12.956027, 8.619514], [-1.854386, 11.876359, 7.0], [1.854386, 7.557682, 10.006284], [1.854386, 9.71702, 8.619514], [-0.0, 8.637352, 7.0], [3.708772, 4.318675, 10.006284], [3.708772, 6.478014, 8.619514], [1.854386, 5.398345, 7.0], [5.563159, 1.079669, 10.006284], [5.563159, 3.239007, 8.619514], [3.708772, 2.159338, 7.0], [1.854386, 14.035696, 10.006284], [7.417545, 0.0, 8.619514], [0.0, 15.115365, 7.0], [-3.708772, 10.796689, 10.006284], [-3.708772, 12.956027, 8.619514], [5.563159, 11.876359, 7.0], [-1.854386, 7.557682, 10.006284], [-1.854386, 9.71702, 8.619514], [7.417545, 8.637352, 7.0], [0.0, 4.318675, 10.006284], [0.0, 6.478014, 8.619514], [-1.854386, 5.398345, 7.0], [1.854386, 1.079669, 10.006284], [1.854386, 3.239007, 8.619514], [0.0, 2.159338, 7.0], [-1.854386, 14.035696, 10.006284], [3.708772, 0.0, 8.619514], [-3.708772, 15.115365, 7.0], [5.563159, 14.035696, 10.006284], [0.0, 0.0, 8.619514], [3.708772, 15.115365, 7.0], [0.31, 10.966689, 14.055134], [3.09158, 8.267517, 14.055134], [5.26095, 8.819003, 14.701984], [0.922208, 7.716031, 13.408284], [2.47937, 10.415204, 14.701984], [3.703788, 6.11983, 13.408284], [5.873159, 10.966689, 14.055134], [-2.471579, 8.267517, 14.055134], [-0.302208, 8.819003, 14.701984], [6.485367, 7.716031, 13.408284], [-3.083788, 10.415204, 14.701984], [9.266947, 6.11983, 13.408284], [0.31, 5.568345, 14.055134], [3.09158, 2.869172, 14.055134], [5.26095, 3.420658, 14.701984], [0.922208, 2.317687, 13.408284], [2.47937, 5.016859, 14.701984], [3.703788, 0.721486, 13.408284], [5.873159, 5.568345, 14.055134], [8.654738, 2.869172, 14.055134], [-0.302208, 3.420658, 14.701984], [6.485367, 2.317687, 13.408284], [8.042529, 5.016859, 14.701984], [9.266947, 0.721486, 13.408284], [0.31, 0.17, 14.055134], [-2.471579, 13.665862, 14.055134], [-0.302208, 14.217347, 14.701984], [6.485367, 13.114376, 13.408284], [-3.083788, 15.813548, 14.701984], [-1.85937, 11.518175, 13.408284], [5.873159, 0.17, 14.055134], [3.09158, 13.665862, 14.055134], [5.26095, 14.217347, 14.701984], [0.922208, 13.114376, 13.408284], [2.47937, 15.813548, 14.701984], [3.703788, 11.518175, 13.408284]]}, "relaxed": {"symbols": ["S", "Zr", "Se", "S", "Zr", "Se", "S", "Zr", "Se", "S", "Zr", "Se", "S", "Zr", "Se", "S", "Zr", "Se", "S", "Zr", "Se", "S", "Zr", "Se", "S", "Zr", "Se", "S", "Zr", "Se", "S", "Zr", "Se", "S", "Zr", "Se", "S", "Zr", "Se", "S", "Zr", "Se", "S", "Zr", "Se", "Pd", "Pd", "S", "S", "S", "S", "Pd", "Pd", "S", "S", "S", "S", "Pd", "Pd", "S", "S", "S", "S", "Pd", "Pd", "S", "S", "S", "S", "Pd", "Pd", "S", "S", "S", "S", "Pd", "Pd", "S", "S", "S", "S"], "cell": [[11.126317, 0.0, 0.0], [-5.563159, 16.195034, 0.0], [0.0, 0.0, 21.472492]], "positions": [[3.708725, 10.794358, 10.004483], [3.709919, 12.957331, 8.62534], [1.851361, 11.874786, 7.006504], [5.556598, 7.559158, 10.00956], [5.561618, 9.714202, 8.628328], [3.708325, 8.631866, 7.001552], [7.417922, 4.327933, 10.035844], [7.417366, 6.474317, 8.62879], [5.564825, 5.391821, 7.005622], [9.274179, 1.08896, 10.002486], [9.272828, 3.240327, 8.631318], [7.416478, 2.159114, 7.006662], [0.00291, 10.799003, 10.0335], [0.000436, 12.953998, 8.633017], [-1.853654, 11.87366, 7.009678], [1.860751, 7.559025, 10.010928], [1.857253, 9.714905, 8.626109], [-0.001177, 8.634489, 7.007113], [3.70866, 4.314308, 10.029522], [3.708811, 6.473745, 8.627378], [1.853601, 5.392946, 7.005719], [5.563827, 1.079071, 10.019427], [5.563338, 3.23794, 8.63224], [3.708791, 2.154317, 7.008228], [1.863572, 14.045339, 10.018639], [7.419259, -0.002493, 8.6244], [-0.001038, 15.109875, 7.007267], [-3.712077, 10.801585, 10.03453], [-3.710217, 12.953696, 8.631417], [5.566598, 11.874003, 7.005315], [-1.85297, 7.566766, 10.027407], [-1.85416, 9.71592, 8.633269], [7.419379, 8.634633, 7.00737], [-0.000405, 4.326866, 10.035546], [7.5e-05, 6.474841, 8.62935], [-1.854127, 5.395809, 7.005468], [1.852334, 1.082133, 10.022927], [1.85376, 3.236925, 8.631783], [0.001729, 2.159315, 7.005079], [-1.854978, 14.037881, 10.041175], [3.708528, -0.004115, 8.631925], [-3.706844, 15.110983, 7.007043], [5.555984, 14.043892, 10.018718], [-0.001101, -0.001971, 8.627743], [3.7087, 15.112594, 7.0], [0.310158, 10.963138, 13.80781], [3.09326, 8.271675, 13.804471], [5.255395, 8.821483, 14.460144], [0.915458, 7.723974, 13.181452], [2.470463, 10.413246, 14.465138], [3.707047, 6.124301, 13.173474], [5.876362, 10.963059, 13.807805], [-2.466786, 8.271475, 13.809234], [-0.308804, 8.821167, 14.469418], [6.499171, 7.717369, 13.195323], [-3.08722, 10.415365, 14.456738], [-1.860226, 6.112872, 13.175232], [0.310643, 5.566701, 13.802141], [3.093083, 2.872131, 13.798962], [5.255694, 3.423386, 14.45566], [0.920134, 2.320988, 13.167857], [2.475232, 5.017398, 14.454125], [3.708911, 0.718511, 13.172973], [5.875565, 5.567158, 13.804404], [8.656561, 2.872572, 13.809247], [-0.304924, 3.421846, 14.458759], [6.491255, 2.320799, 13.177817], [8.037261, 5.013755, 14.461727], [9.267272, 0.716041, 13.201181], [0.313559, 0.167693, 13.805187], [-2.468379, 13.670659, 13.804224], [-0.308929, 14.219558, 14.461362], [6.494655, 13.108389, 13.187236], [-3.087411, 15.814949, 14.456393], [-1.856342, 11.517718, 13.174809], [5.876327, 0.168597, 13.806807], [3.092021, 13.671063, 13.809884], [5.258089, 14.218143, 14.456296], [0.918364, 13.11237, 13.184753], [2.468957, 15.809248, 14.472492], [3.706145, 11.526439, 13.20114]]}}, "notes_on_the_results": {"warnings": ["One barrier is too near zero for this method to settle the type of alignment."]}, "run_times": ["r²SCAN+rVV10 relaxation of a free sheet in VASP, on 9×9 k-points (3 atoms): 398 s on 16 vCPUs (AMD EPYC).", "r²SCAN and HSE06 bands of a free sheet in VASP, on 12×12 k-points (3 atoms): 125 s on 16 vCPUs (Intel Xeon).", "r²SCAN bands of a free sheet with spin–orbit coupling in VASP, on 24×24 k-points (3 atoms): 272 s on 16 vCPUs (AMD EPYC).", "r²SCAN+rVV10 relaxation of a free sheet in VASP, on 6×6 k-points (6 atoms): 737 s on 16 vCPUs (Intel Xeon).", "r²SCAN and HSE06 bands of a free sheet in VASP, on 10×8 k-points (6 atoms): 448 s on 16 vCPUs (Intel Xeon).", "r²SCAN bands of a free sheet with spin–orbit coupling in VASP, on 20×16 k-points (6 atoms): 824 s on 16 vCPUs (Intel Xeon).", "r²SCAN+rVV10 search for the stack's spacing in VASP, on 2×2 k-points (81 atoms): 4,505 s on 60 vCPUs (AMD EPYC).", "r²SCAN+rVV10 relaxation of the stack in VASP, on 2×2 k-points (81 atoms): 1,696 s on 60 vCPUs (AMD EPYC).", "r²SCAN+rVV10 energy and dipole of the stack in VASP, on 2×2 k-points (81 atoms): 822 s on 60 vCPUs (AMD EPYC).", "r²SCAN+rVV10 energy and dipole of the stack's lower sheet in VASP, on 2×2 k-points (45 atoms): 448 s on 60 vCPUs (AMD EPYC).", "r²SCAN+rVV10 energy and dipole of the stack's upper sheet in VASP, on 2×2 k-points (36 atoms): 409 s on 60 vCPUs (AMD EPYC)."]}